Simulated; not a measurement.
{"formula": "CuTcO4Br", "space_group": "P-1", "property": "effective masses", "method": {"name": "r²SCAN without spin–orbit coupling or phonons, as the bare bands' conductivity masses, averaged over each edge's carriers at 300 K", "program": "The DFT code and BoltzTraP2 26.3.1"}, "notes": ["A carrier's mass is the harmonic mean over directions.", "The distance to the next band is the least at one k-point, among the states within 0.1 eV of the edge.", "The moments are held in their order, which a real crystal may have lost at 300 K. Another order, even of nearly the same energy, can halve or double a heavy mass.", "The remaining notes are on the crystal's structure and ground state.", "A non-collinear magnetic order, of which none was calculated, may be lower.", "r²SCAN can choose the wrong magnetic order, or give one to a crystal that really has none."], "caution": "Some of these results are doubtful; see the notes after them.", "values": {"electron_mass_mₑ": 6.8, "electron_masses_by_direction_mₑ": {"at 12° from a": 2.7, "at 12° from [01−1]": 25, "at 23° from [111]": 32}, "electron_mass_within_layers_mₑ": 8.2, "electron_density_of_states_mass_mₑ": 8.9, "effective_density_of_conduction_states_at_300_K_per_cm3": 6.6e+20, "distance_to_the_next_conduction_band_of_its_spin_eV": 0.0, "hole_mass_mₑ": 8.2, "hole_masses_by_direction_mₑ": {"at 9° from a": 4.8, "at 17° from [111]": 8.3, "at 7° from [01−1]": 24}, "hole_mass_within_layers_mₑ": 9.5, "hole_density_of_states_mass_mₑ": 8.7, "effective_density_of_valence_states_at_300_K_per_cm3": 6.5e+20, "distance_to_the_next_valence_band_of_its_spin_eV": 0.0}, "structure": {"cell": {"a": 6.354, "b": 6.451, "c": 6.709, "alpha": 108.07, "beta": 102.98, "gamma": 102.37}, "sites": [["Cu", "2i", 0.1381, 0.3071, 0.1098], ["Tc", "2i", 0.2695, 0.315, 0.6478], ["O", "2i", 0.1111, 0.3535, 0.8298], ["O", "2i", 0.1498, 0.3701, 0.4189], ["O", "2i", 0.2725, 0.0427, 0.5647], ["O", "2i", 0.4556, 0.5042, 0.2209], ["Br", "2i", 0.2494, 0.9177, 0.0191]], "relaxed_in": "r²SCAN", "starting_structure": "a calculated one from the Alexandria database"}, "ground_state": {"method": "r²SCAN", "program": "dft", "energy_above_hull_meV_per_atom": 31, "magnetic_order": "antiferromagnetic"}, "notes_on_the_results": {"notes": ["The gap of these bands, 0.71 eV, is well under HSE06's, 1.92, but HSE06 can overstate the gaps of such compounds, so either may be the nearer.", "The magnetic cell is twice as large as the crystal's primitive cell. That folds the bands, so the next band can be the same one, brought from another wavevector.", "The remaining notes are on the crystal's structure and ground state.", "The crystal's relaxation began in space group C2/m with 14 atoms in the primitive cell, and didn't keep that symmetry.", "Without a U, the gap in r²SCAN of a compound with moments on an open d shell can be several times too narrow."], "on_the_method": {"known_error": "We have no test on magnets or on bands as narrow as its electrons' and holes', whose masses depend strongly on the functional, and whose real carriers often hop as small polarons."}}, "run_times": {"this_property": ["r²SCAN single point with band energies, 6 runs (28 atoms, 90 k-points, spin-polarised): from 47 s (bands at 1 k-point) to 3.0 min (bands at 320 k-points) on 16 vCPUs (Intel Xeon), summing to 12 min.", "BoltzTraP2, band interpolation and Boltzmann transport (28 atoms, 14 bands, 556 irreducible k-points): 5 s on 4 vCPUs (AMD EPYC).", "Together these used 3.3 vCPU-hours."]}}